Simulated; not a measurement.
{"formula": "AgFeSe2", "space_group": "I-42d", "property": "the paramagnet's gap, local moments and mass enhancement, from its d electrons' repulsion", "method": {"name": "DFT+DMFT, starting from the crystal as relaxed in r²SCAN", "program": "w2dynamics 1.1.5; Quantum ESPRESSO 7.5; TRIQS 4.0.2", "settings": {"double_counting": "following", "kelvin": 600, "anion_u": true}, "run_in": "PBEsol+DMFT at 600 K", "in_general": "Dynamical mean-field theory solves open d shells' density–density repulsion by quantum Monte Carlo, without magnetic order, spin–orbit coupling or correlations between atoms. It starts from DFT, with a fixed U lowering anions' p levels. U is from linear response (±0.5 eV), and J 70% of the atom's. Gaps are mostly within 1 eV of measurement (Fe₂O₃'s is nearly doubled), γ within about threefold. Some Mott insulators stay metallic. Its bands are r²SCAN's, or PBEsol's if that loop fails, lets a d count run away or loses a high spin. In our tests its gaps on r²SCAN's and PBEsol's bands differed by up to about 0.8 eV, either way. On r²SCAN's its γ was lower in 9 of 10 metals, typically by 15%, and so further below measurement in 8. On r²SCAN's bands over a third of the high-spin oxides of Mn, Fe and Co didn't settle, and so got no values. On PBEsol's, the fluoride MnF₂'s gap is 2 to 4 eV too narrow. Quantum ESPRESSO gives the bands and U. TRIQS gives the orbitals and lattice sums, and w2dynamics the Monte Carlo, which TRIQS repeats. Our own scripts run the loop, fit the self-energy, and derive gaps, masses and γ."}, "values": {"paramagnet's_state_by_DMFT_(insulator_semimetal_bad_metal_damped_metal_or_Fermi_liquid)": null, "paramagnet's_gap_by_DMFT_in_eV": null, "magnetic_ions'_share_of_the_states_at_the_poorer_edge_of_the_gap_by_DMFT_taken_as_0_if_there_is_no_gap_or_a_wide_band_sets_it_in_%": null, "mass_enhancement_by_DMFT": null, "electronic_heat_capacity_coefficient_γ_by_DMFT_per_formula_unit_in_mJ/(mol_K²)": null, "paramagnet's_largest_lasting_local_moment_along_one_axis_by_DMFT_in_μB": null, "largest_instantaneous_local_moment_along_one_axis_by_DMFT_in_μB": null}, "structure": {"cell": {"a": 5.924, "c": 10.952}, "sites": [["Ag", "4a", 0, 0, 0], ["Fe", "4b", 0, 0, 0.5], ["Se", "8d", 0.2891, 0.25, 0.125]], "relaxed_in": "r²SCAN", "starting_structure": "a calculated one from the Alexandria database"}, "notes_on_the_results": {"notes": ["DFT+DMFT of the paramagnet at 600 K, by w2dynamics and TRIQS on Quantum ESPRESSO's PBEsol bands without spin. The p levels are lowered by a fixed U, from linear response in other compounds: 3 eV on Se. The d shells have U from linear response and J at 70% of the free atom's: 6.4 and 0.82 eV for Fe. Those of Ag have too few states just above or just below the Fermi level to count as open, and were left as bands. r²SCAN's bands were tried first, but a d shell's count ran away from theirs. The same happens on PBEsol's.", "The paramagnet is an insulator, with a gap of 1.9 eV, where the bands have none. A wide band with few states sets that gap. The main bodies of states begin 2.7 eV apart, and are 28% Fe d on the filled side and 83% Fe d on the empty one.", "Fe's d shell went from 6.78 electrons in the bands to 5.27, far further than the density would allow if it were recalculated. So the numbers here are in doubt, and none counts as a result.", "Fe's d shell holds 5.27 electrons with its share of the bonds (6.78 in the bands), and that number fluctuates by ±0.52. Electrons in each orbital, lowest level first (x lies along a, and z at right angles to a and b): e (dx²−y²) 1.03; e (dz²) 1.03; t₂ (dxz and dyz) 1.07 × 2; t₂ (dxy) 1.07.", "Fe's moment is 4.69 μB at any instant, as a root mean square along one axis, and 4.66 μB of that lasts rather than being screened. Its d states peak at about +2.0 eV from the middle of the gap. Peaks that lie over 1 eV away are rough, and may merge. A broad band may give none, though it holds many states. The gap is found from a self-energy that is continued from imaginary frequencies, so gaps that differ by under about 0.4 eV may differ only by noise."]}, "run_times": {"this_calculation": ["Quantum ESPRESSO, DFPT@PBEsol linear-response Hubbard U with its ground state (8 atoms, 1 perturbed atom, coarse k- and q-meshes): 3.5 min on 16 vCPUs (AMD EPYC)."]}}